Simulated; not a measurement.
{"material": "amorphous SiO₂/largely crystalline HfO₂ with an oxide layer of 50% Ce and 50% Gd, at 10.9×10¹⁴ cations/cm²", "family": "thinner and thicker dipole layers between amorphous silica and largely crystalline hafnia", "design": {"dopant": "Ce", "codopant": "Gd", "share": 50, "cations": 12}, "added_cations_1e14_per_cm2": {"Ce": 5.44, "Gd": 5.44}, "method": "Learned potentials made this structure. NEP89 quenched the two films, and PET-MAD relaxed them, and then, with every mass set to 25 u, melted the middle of the stack at 5000 K, held it at 3200 K for 4.5 ps, cooled it to 1400 K in 9 ps and then to 100 K, and relaxed it. r²SCAN in VASP at 420 eV (PAW, Γ point, dipole correction) then relaxed it for up to 12 steps, towards 0.12 eV/Å. Atoms tagged 0 stayed where the potentials put them, and those tagged 2 moved as one body. A threshold shift is the vacuum step of a blank, which is the same stack with a layer of HfO₂, less this stack's. The learned potential is poor for open 4f shells, so it melted Y in place of Gd, and only the DFT relaxation tells the two apart. There Gd is trivalent, with its 4f electrons held in the core, so their levels are left out of the gap. Our DFT code has no PAW file of Eu, Gd or Yb with 4f in the core, so VASP calculated these cells. The undoped ones are our DFT code's. The blank's layer has as many cations as this one. What HSE06 adds to the blank is taken from a blank with eight. No cell was tested for whether bonds still join the silica to the hafnia.", "check_against_measurements": "At this dose the method failed its check. With La, Al and Y, mean shifts from the blank were 0.37 V off, where predicting no shift gives 0.29, though the three came out in the measured order. From the stack with no layer, which wasn't the check's zero, they were 0.20 V off. The measured values were interpolated or scaled from other doses, and the other elements and quantities are unchecked at this one. No measured shift was compared for Ce. Measured with Gd alone, in other stacks: about −0.35 V from a cap of unknown dose, though +0.11 V without the gate's silicon overlayer (Caraveo-Frescas et al., Applied Physics Letters, 2012).", "limits": "There is no silicon channel, gate metal or fixed charge, and the layer was put at the interface by hand. The potentials have no explicit long-range electrostatics. PET-MAD's energies favour large dipoles more than r²SCAN's do, so it probably exaggerates differences between layers. The slab's free faces can set its gap. The melt's height is fixed by an assumed volume for each oxide, which the added thickness mostly repeats.", "note": "This is one small glass. Its step scatters from glass to glass by 0.6 to 1.2 V, depending on the layer, so only the mean of many is a prediction. A state's shares are of its weight inside VASP's PAW spheres, and another division would give other shares.", "zero_of_the_shifts": "The blank only adds HfO₂ to HfO₂, which should shift nothing, yet its vacuum step lies 0.41 ± 0.05 V from that of the stack with no layer, for an unknown cause. So the zero of these shifts is unsure by about that much, and those from the blank were mostly more negative than the measured ones.", "threshold_shift_of_all_cells_V": {"mean": -0.702, "standard_error": 0.07, "cells": 125, "mean_from_the_stack_with_no_layer": -0.285}, "r2SCAN": {"vacuum_step_hafnia_less_silica_eV": -1.087, "slab_gap_eV": 1.071, "highest_filled_state_shares": {"Si": 0.01, "O": 0.97, "Hf": 0.0, "Ce": 0.01, "Gd": 0.01}, "lowest_empty_state_shares": {"Si": 0.0, "O": 0.01, "Hf": 0.0, "Ce": 0.99, "Gd": 0.0}, "threshold_shift_V": -0.367, "largest_force_left_eV_per_angstrom": 0.276, "dopants": {"Ce": {"effective_coordination_number": 4.96, "oxygen_bond_angstrom": 2.228, "share_of_its_oxygens_on_Si": 0.42, "share_of_its_oxygens_on_Hf": 0.35}, "Gd": {"effective_coordination_number": 5.95, "oxygen_bond_angstrom": 2.311, "share_of_its_oxygens_on_Si": 0.5, "share_of_its_oxygens_on_Hf": 0.44}}, "Si_O_Si_bridges": 38, "oxygens_on_one_Si": 20, "O_O_bonds": 0}, "structure_from_the_learned_potentials": {"cell_angstrom": [10.5, 10.5, 30.0], "elements": "Si O O O O Si O Si O O O O O O O O Si O O O O Si Si O Si Si Si Si O O O O O O O O O Si O O O Si Si O O O Si O Si Si Si Si O O Si O O O O O O O Si Si O O Si Si O Si O O O O O O O Hf O O O O O O Hf Hf Hf Hf Hf Hf Hf O O Hf Hf Hf Hf Hf Hf Hf Hf Hf Hf O O O O O Hf O O O Hf O O Hf O O O O O O O O O O O O O Hf O O Hf O O O O O Hf O O O O O Ce Gd Ce O O O O O Gd Gd O O O O O O O O Ce O Ce Gd Gd Ce Ce O Gd O O O O O O", "tags": "000001100110010111111111100010001000000110111110011101001001010011111110221112121112121112222121111112212212211121221112221222122211222211122112111111111111111111111111111111111", "positions_angstrom": [[9.438, 1.567, 7.405], [3.667, 6.087, 7.564], [10.252, 8.343, 5.784], [7.912, 2.169, 7.558], [0.241, 3.894, 8.686], [4.404, 6.776, 15.61], [10.01, 5.971, 15.106], [0.986, 3.529, 7.312], [6.335, 0.138, 7.319], [0.285, 8.162, 10.354], [8.708, 9.977, 12.937], [3.45, 8.221, 9.087], [4.907, 9.695, 5.427], [1.437, 2.279, 10.643], [9.073, 8.654, 8.284], [3.526, 3.212, 11.907], [1.321, 7.234, 11.248], [6.02, 4.053, 11.358], [1.207, 5.781, 10.452], [3.503, 0.767, 18.794], [5.073, 9.705, 10.569], [4.32, 8.62, 11.608], [6.264, 7.078, 13.255], [0.684, 7.108, 12.757], [10.367, 5.084, 9.743], [6.342, 1.71, 7.674], [2.511, 9.424, 8.497], [1.383, 8.343, 5.988], [9.781, 8.67, 15.117], [2.467, 2.821, 7.435], [5.47, 8.047, 7.368], [5.261, 2.635, 6.858], [7.532, 0.475, 10.717], [9.355, 0.16, 6.624], [1.267, 4.969, 6.638], [10.402, 2.577, 6.549], [9.43, 6.233, 9.024], [3.481, 10.419, 5.839], [10.253, 1.352, 8.799], [1.821, 10.371, 9.615], [2.792, 7.962, 11.452], [2.72, 5.62, 6.318], [7.089, 1.304, 16.626], [9.366, 4.632, 10.957], [5.776, 1.601, 9.229], [5.46, 6.443, 9.377], [5.134, 3.057, 12.216], [7.583, 8.795, 6.039], [6.082, 9.27, 6.504], [5.906, 0.643, 10.542], [8.674, 0.626, 11.829], [9.328, 7.783, 9.62], [2.229, 6.995, 5.554], [1.886, 1.376, 13.098], [9.071, 9.065, 6.695], [2.196, 9.582, 5.269], [7.432, 1.884, 15.047], [1.453, 8.596, 7.594], [3.56, 4.339, 5.651], [8.132, 7.746, 10.638], [3.37, 10.364, 7.479], [10.188, 0.434, 11.17], [4.518, 7.212, 8.376], [3.714, 2.834, 6.338], [1.167, 3.837, 12.891], [4.228, 9.432, 12.995], [2.028, 2.68, 12.112], [8.937, 2.018, 14.377], [5.386, 7.359, 11.904], [0.709, 0.989, 10.02], [5.43, 1.426, 11.881], [3.457, 1.497, 5.408], [10.232, 9.675, 22.705], [3.236, 1.901, 22.913], [10.058, 3.256, 18.997], [1.55, 0.532, 20.638], [3.369, 8.592, 18.987], [6.735, 0.429, 24.293], [1.236, 6.05, 17.404], [6.731, 9.674, 22.706], [4.909, 3.27, 20.987], [6.838, 3.297, 19.211], [1.318, 3.483, 16.922], [4.983, 6.835, 24.724], [6.741, 4.701, 20.641], [3.234, 0.427, 24.292], [8.458, 1.93, 19.442], [6.726, 9.922, 20.613], [1.54, 7.394, 19.042], [1.483, 8.266, 23.189], [8.484, 3.019, 23.209], [8.482, 4.393, 24.678], [1.485, 1.579, 24.728], [8.351, 7.298, 19.357], [4.984, 8.265, 23.189], [10.282, 9.84, 20.632], [5.135, 2.049, 19.29], [2.898, 4.865, 17.204], [5.026, 7.215, 19.479], [3.161, 4.675, 20.593], [3.286, 9.946, 20.588], [6.733, 5.685, 24.303], [3.233, 5.686, 24.303], [4.921, 5.806, 20.925], [8.483, 6.834, 24.724], [4.982, 9.64, 24.656], [6.749, 0.775, 19.054], [1.481, 4.393, 24.678], [4.985, 3.017, 23.21], [4.931, 8.519, 21.079], [6.667, 6.066, 19.107], [8.413, 8.543, 21.051], [10.233, 5.685, 24.302], [3.319, 6.072, 18.957], [3.232, 4.425, 22.724], [10.234, 0.429, 24.292], [7.56, 6.148, 12.97], [8.726, 2.024, 12.725], [6.586, 8.55, 19.154], [10.232, 4.427, 22.722], [4.983, 4.394, 24.677], [6.734, 4.427, 22.723], [1.62, 8.53, 20.999], [10.234, 1.904, 22.913], [8.486, 9.638, 24.657], [1.482, 6.835, 24.722], [8.514, 0.525, 20.891], [3.234, 7.149, 22.907], [10.232, 7.148, 22.905], [8.484, 8.264, 23.189], [4.858, 5.801, 16.847], [8.522, 3.272, 21.088], [1.485, 3.018, 23.209], [8.484, 1.577, 24.731], [6.733, 7.148, 22.906], [6.736, 1.903, 22.914], [9.494, 3.477, 14.777], [5.379, 3.097, 13.793], [10.096, 4.702, 20.53], [4.986, 1.578, 24.731], [1.485, 9.64, 24.657], [1.535, 3.32, 20.963], [8.441, 5.846, 20.979], [3.229, 9.674, 22.704], [1.478, 2.003, 18.947], [7.034, 5.81, 10.613], [9.884, 5.023, 13.11], [8.534, 1.59, 17.305], [3.402, 3.511, 18.837], [6.682, 8.429, 14.031], [3.63, 3.545, 15.839], [4.992, 0.594, 20.822], [5.865, 4.004, 15.631], [3.172, 9.823, 17.01], [8.577, 8.136, 17.409], [4.462, 8.35, 15.886], [10.042, 0.931, 14.893], [1.495, 0.845, 16.93], [1.332, 5.813, 20.444], [5.391, 6.245, 14.394], [7.704, 5.304, 16.234], [2.925, 6.171, 15.361], [8.08, 7.295, 15.628], [9.556, 5.741, 18.784], [2.152, 2.14, 15.245], [9.807, 4.556, 16.95], [10.021, 10.094, 16.902], [5.507, 10.387, 14.353], [0.354, 9.747, 13.381], [1.783, 9.38, 14.673], [1.133, 7.364, 15.488], [3.886, 0.697, 15.406], [5.84, 2.243, 17.071], [10.135, 0.57, 18.966], [10.233, 8.317, 19.337], [1.319, 8.654, 17.302], [6.71, 10.284, 16.25]]}, "structure_after_r2SCAN": {"cell_angstrom": [10.5, 10.5, 30.0], "elements": "Si O O O O Si O Si O O O O O O O O Si O O O O Si Si O Si Si Si Si O O O O O O O O O Si O O O Si Si O O O Si O Si Si Si Si O O Si O O O O O O O Si Si O O Si Si O Si O O O O O O O Hf O O O O O O Hf Hf Hf Hf Hf Hf Hf O O Hf Hf Hf Hf Hf Hf Hf Hf Hf Hf O O O O O Hf O O O Hf O O Hf O O O O O O O O O O O O O Hf O O Hf O O O O O Hf O O O O O Ce Gd Ce O O O O O Gd Gd O O O O O O O O Ce O Ce Gd Gd Ce Ce O Gd O O O O O O", "tags": "000001100110010111111111100010001000000110111110011101001001010011111110221112121112121112222121111112212212211121221112221222122211222211122112111111111111111111111111111111111", "positions_angstrom": [[9.438, 1.567, 7.405], [3.667, 6.087, 7.564], [10.252, 8.343, 5.784], [7.912, 2.169, 7.558], [0.241, 3.894, 8.686], [4.343, 6.636, 15.678], [9.948, 5.911, 15.148], [0.986, 3.529, 7.312], [6.335, 0.138, 7.319], [0.244, 8.148, 10.376], [8.768, 9.732, 12.9], [3.45, 8.221, 9.087], [4.907, 9.695, 5.427], [1.393, 2.237, 10.698], [9.073, 8.654, 8.284], [3.46, 3.128, 12.041], [1.273, 7.22, 11.266], [5.933, 4.037, 11.468], [1.182, 5.77, 10.471], [3.435, 0.673, 18.942], [5.014, 9.679, 10.603], [4.261, 8.603, 11.643], [6.196, 7.055, 13.311], [0.648, 7.09, 12.785], [10.351, 5.073, 9.752], [6.342, 1.71, 7.674], [2.511, 9.424, 8.497], [1.383, 8.343, 5.988], [9.726, 8.6, 15.19], [2.467, 2.821, 7.435], [5.47, 8.047, 7.368], [5.261, 2.635, 6.858], [7.484, 0.327, 10.757], [9.355, 0.16, 6.624], [1.267, 4.969, 6.638], [10.402, 2.577, 6.549], [9.43, 6.233, 9.024], [3.481, 10.419, 5.839], [10.253, 1.352, 8.799], [1.809, 10.358, 9.62], [2.741, 7.95, 11.454], [2.72, 5.62, 6.318], [7.002, 1.157, 16.76], [9.353, 4.614, 10.976], [5.799, 1.57, 9.242], [5.434, 6.439, 9.399], [5.078, 2.986, 12.294], [7.583, 8.795, 6.039], [6.082, 9.27, 6.504], [5.88, 0.594, 10.549], [8.649, 0.433, 11.845], [9.299, 7.777, 9.62], [2.229, 6.995, 5.554], [1.766, 1.333, 13.177], [9.071, 9.065, 6.695], [2.196, 9.582, 5.269], [7.36, 1.742, 15.172], [1.453, 8.596, 7.594], [3.56, 4.339, 5.651], [8.084, 7.735, 10.618], [3.37, 10.364, 7.479], [10.154, 0.377, 11.168], [4.518, 7.212, 8.376], [3.714, 2.834, 6.338], [1.064, 3.806, 12.909], [4.158, 9.424, 13.032], [1.942, 2.629, 12.183], [8.834, 1.923, 14.426], [5.312, 7.336, 11.966], [0.679, 0.956, 10.033], [5.404, 1.389, 11.882], [3.457, 1.497, 5.408], [10.165, 9.562, 22.799], [3.169, 1.788, 23.007], [9.996, 3.145, 19.102], [1.486, 0.394, 20.75], [3.323, 8.473, 19.118], [6.668, 0.315, 24.388], [1.189, 5.948, 17.508], [6.664, 9.561, 22.801], [4.834, 3.16, 21.092], [6.771, 3.177, 19.342], [1.269, 3.404, 16.968], [4.916, 6.722, 24.819], [6.677, 4.592, 20.751], [3.167, 0.314, 24.386], [8.394, 1.815, 19.567], [6.665, 9.801, 20.724], [1.492, 7.297, 19.184], [1.416, 8.153, 23.283], [8.417, 2.906, 23.303], [8.414, 4.28, 24.772], [1.417, 1.465, 24.823], [8.288, 7.185, 19.477], [4.916, 8.152, 23.283], [10.21, 9.724, 20.742], [5.068, 1.928, 19.432], [2.843, 4.756, 17.325], [4.964, 7.098, 19.612], [3.099, 4.564, 20.705], [3.229, 9.832, 20.711], [6.665, 5.572, 24.398], [3.166, 5.572, 24.397], [4.855, 5.688, 21.031], [8.415, 6.721, 24.818], [4.915, 9.526, 24.75], [6.683, 0.662, 19.18], [1.414, 4.28, 24.772], [4.917, 2.904, 23.304], [4.876, 8.41, 21.188], [6.605, 5.952, 19.229], [8.342, 8.431, 21.152], [10.166, 5.571, 24.396], [3.268, 5.96, 19.063], [3.164, 4.312, 22.818], [10.167, 0.315, 24.386], [7.517, 6.16, 13.008], [8.571, 1.784, 12.798], [6.524, 8.429, 19.264], [10.165, 4.313, 22.817], [4.916, 4.28, 24.772], [6.666, 4.314, 22.817], [1.569, 8.404, 21.095], [10.166, 1.79, 23.008], [8.419, 9.525, 24.751], [1.415, 6.721, 24.817], [8.446, 0.408, 21.002], [3.166, 7.036, 23.002], [10.165, 7.035, 23.0], [8.416, 8.151, 23.284], [4.799, 5.676, 16.926], [8.467, 3.162, 21.188], [1.418, 2.904, 23.303], [8.417, 1.464, 24.825], [6.666, 7.035, 23.0], [6.668, 1.79, 23.009], [9.324, 3.428, 14.731], [5.351, 2.941, 13.872], [10.026, 4.586, 20.641], [4.919, 1.465, 24.826], [1.417, 9.527, 24.752], [1.476, 3.201, 21.068], [8.378, 5.737, 21.081], [3.161, 9.56, 22.798], [1.416, 1.889, 19.085], [6.999, 5.766, 10.634], [9.814, 5.036, 13.165], [8.448, 1.449, 17.432], [3.313, 3.405, 18.948], [6.579, 8.417, 14.093], [3.603, 3.43, 15.98], [4.936, 0.478, 20.941], [5.847, 3.872, 15.745], [3.151, 9.731, 17.139], [8.547, 8.03, 17.515], [4.345, 8.2, 15.982], [9.961, 0.873, 14.97], [1.45, 0.773, 17.041], [1.271, 5.682, 20.533], [5.36, 6.183, 14.454], [7.65, 5.278, 16.297], [2.875, 6.001, 15.417], [8.001, 7.284, 15.708], [9.494, 5.636, 18.901], [2.115, 2.05, 15.359], [9.749, 4.485, 17.065], [9.98, 10.016, 17.012], [5.457, 10.42, 14.358], [0.362, 9.708, 13.485], [1.733, 9.372, 14.878], [1.114, 7.28, 15.61], [3.847, 0.639, 15.475], [5.766, 2.113, 17.206], [10.073, 0.467, 19.103], [10.172, 8.184, 19.473], [1.273, 8.558, 17.459], [6.566, 10.159, 16.334]]}, "run_times": ["melt and quench of 2 cells with the learned potential PET-MAD, 64 runs (177 atoms): 2,506 to 5,642 s each on 4 vCPUs (AMD EPYC, Intel Xeon).", "r²SCAN relaxation in VASP, 128 runs (177 atoms): 2,319 to 20,330 s each on 16 vCPUs (AMD EPYC, Intel Xeon).", "HSE06 single point in VASP, 4 runs (177 atoms): 1,984 to 5,320 s each on 16 vCPUs (AMD EPYC)."]}